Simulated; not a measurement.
{"step": "cyclo[CH(SiCl3)CHCHCHCH]* → cyclo[CH(SiCl2)CHCHCHCH]* + Cl*", "face": "C49-TiSi₂(021)", "about": "Part of a network of reactions for the thermal atomic layer deposition of TiSi2 on itself. The slab was cut from the crystal at rev-vdW-DF2's lattice (a = 3.537, b = 13.585, c = 3.572 Å), and is 8.6 Å thick, with its lowest 56% of atoms held and Si outermost. In rev-vdW-DF2 it had the lowest surface energy, by only 0.1%, of 34 endings of 9 low-index faces that aren't polar, each in its smallest cell, at chemical potentials midway between those of the film's equilibria with its two neighbouring solids. In rev-vdW-DF2's tests of this slab with Cl, CO and an adatom, a finer k-mesh than the energies' moved an energy of adsorption by up to 0.010 eV (0.7%), a wider cell (where the site was the same) by 0.01 eV (0.8%), and more held layers by 0.04 eV (3.3%), where the percentages are of those energies' mean size. By rev-vdW-DF2's static energies this ending would take up more Si even at the film's Si-poor limit, so a lone fragment here binds to a face that would probably be partly covered. The solid TiSi2 of a cycle's reactions is the usual form, against which this one's static energy is -0.015 eV an atom in rev-vdW-DF2. The film is taken to be this form of the crystal, though it may grow in another, or be amorphous.", "method": "Plane-wave PAW DFT in our DFT code. rev-vdW-DF2 made the structures and vibrations, from starts that learned potentials proposed, and r²SCAN+rVV10, optB88-vdW and RPBE are single points on those structures. optB88-vdW is close kin to rev-vdW-DF2, so their agreement shows little, and RPBE has no dispersion, so it binds large fragments too weakly. A star marks what is adsorbed. Each fragment is alone in its cell on a clean face, where a film that grows is crowded and rough. Energies are electronic, with no zero-point energy unless they say so. The slab is Ti30Si60, with its lowest 50 atoms held, in a cell of 1.36 nm² by 27.5 Å, with a dipole correction. Its k-mesh is 2×2 shifted for structures and 3×3 for energies, which are extrapolated from a Gaussian smearing of 0.2 eV. Each energy had a search for lower electronic states. rev-vdW-DF2's also tested for a magnet, and the other methods have spin only where it found one. Wavenumbers are with the slab held still, so by the reduced mass the stretch of a bond to one of its atoms is too low, by up to about half where that atom is much the lighter. Reactants and products are each at their lowest found, and apart, from runs that aren't among those timed here. For a metal complex that any cycle doses, a whole silane, H2, O2, O3 and N2O, that is only among the forms in which it lands from the gas. Free molecules and solids were relaxed in rev-vdW-DF2 too, in cells and meshes of their own, and each method has one cutoff for them and the slab. Atoms count as bonded within 1.22 times the sum of their covalent radii plus 0.1 Å, and hollows of different stacking aren't told apart.", "search": "The learned potential PET-MAD began 18 scans and 40 guesses with the bonds half made, and refined the lowest, which it also tried at 24 other places. Another learned potential climbed from 32 copies of the lowest tops. DFT tried 4 of the lowest paths, and a lower one may exist. Moves between sites and conformers are taken to be faster than the step. One calculator jumped between all these structures, which is the likely cause of any warning on its trajectory's energy.", "known_errors": ["Against 15 barriers of small molecules on Ru, Rh, Ir and NiAl, derived from measurements (three are those of functionals that match molecular beams, one of them RPBE), the mean absolute error was 0.41 eV (46% of the mean size) in rev-vdW-DF2, 0.50 (55%) in r²SCAN+rVV10, 0.35 (39%) in optB88-vdW and 0.16 (18%) in RPBE. On average rev-vdW-DF2 put the 7 from the gas 0.56 eV (77%) too low, the 5 splittings on the surface 0.29 eV (31%) too low and the 3 recombinations 0.28 eV (22%) too high. In rev-vdW-DF2, 29 differences between them of over 0.2 eV (0.87 on average) were 58% off, and 86% had the right sign. So rev-vdW-DF2 missed our pass mark (0.2 eV and 25%, with differences under 50% off and 85% right in sign). RPBE met it. Trends between faces are barely tested. No measured case had a halogen, a precursor or a large ligand, or was on Mo or a silicide.", "A random 162 steps were searched again on PET-MAD alone, about three times as hard and from another seed. In rev-vdW-DF2 its top was over 0.1 eV lower (about 14% of a typical barrier) in 24, and that much higher in 11. Only 10 of the lower ones were converged saddles that lead to the products, and those were at most 0.5 eV lower.", "As a test of the program alone, VASP made r²SCAN+rVV10 single points on the same structures for 1099 steps of smaller fragments without spin. Its barriers differed from our DFT code's by a mean 0.004 eV (0.6% of their mean size), and by at most 0.03."], "outcome": "The top is a saddle that was converged on DFT's forces, with a negative curvature along its mode. DFT relaxations from its two sides gave the structures before and after it. Those could stop at 0.05 eV/Å, so either may be a shelf and no true minimum. It's the highest point of a path of several stages, not all of which DFT followed. The reactants are still whole on both sides of this saddle, so it only changes how they're bound. A further search went on from there towards the products, and its top lies 0.29 eV lower in rev-vdW-DF2.", "top_above_the_reactants_eV": {"rev-vdW-DF2": 0.67, "r²SCAN+rVV10": 0.76, "optB88-vdW": 0.82, "RPBE": 1.3, "range": "0.63 eV, 71% of their mean size (0.15 eV without RPBE)"}, "top_above_the_free_molecule_eV": {"rev-vdW-DF2": -0.54, "r²SCAN+rVV10": -0.61, "optB88-vdW": -0.44, "RPBE": 1.53, "range": "2.14 eV, 274% of their mean size (0.17 eV without RPBE)", "signs": "differ, but only by RPBE's"}, "reaction_energy_eV": {"rev-vdW-DF2": -0.82, "r²SCAN+rVV10": -0.74, "optB88-vdW": -0.69, "RPBE": -0.49, "range": "0.33 eV, 48% of their mean size (0.13 eV without RPBE)", "signs": "agree"}, "rates": {"about": "By transition-state theory, at kT/h over the highest in free energy of the top and the two sides, with no tunnelling, diffusion or count of equivalent paths. Where two fragments meet, a constant is per site, and is to be multiplied by both coverages. The adsorbate's atoms vibrate harmonically on a rigid slab, with imaginary modes and those under 50 cm⁻¹ raised to that, which understates the entropy of what is loosely bound.", "°C": [200, 300, 400], "forward": {"rev-vdW-DF2_zero_point_change_to_the_top_eV": -0.03, "rev-vdW-DF2_prefactor_over_the_top_at_300_°C_per_s": "1.0e+11", "log10_rate_constant_per_s": {"rev-vdW-DF2": [4.3, 5.4, 6.2], "r²SCAN+rVV10": [3.3, 4.6, 5.6], "optB88-vdW": [2.7, 4.1, 5.1], "RPBE": [-2.5, -0.1, 1.5], "range": [6.8, 5.5, 4.7], "range_without_RPBE": [1.6, 1.3, 1.1]}}, "backward": {"rev-vdW-DF2_zero_point_change_to_the_top_eV": 0.01, "rev-vdW-DF2_prefactor_over_the_top_at_300_°C_per_s": "1.8e+11", "log10_rate_constant_per_s": {"rev-vdW-DF2": [-4.7, -1.9, 0.0], "r²SCAN+rVV10": [-4.7, -2.0, -0.1], "optB88-vdW": [-4.8, -2.1, -0.1], "RPBE": [-7.8, -4.6, -2.2], "range": [3.1, 2.7, 2.2], "range_without_RPBE": [0.1, 0.2, 0.1]}}, "from_the_gas": {"about": "Of an ideal gas that is trapped at every collision, and then either leaves or takes this step, on 15 sites a nm².", "collisions_per_site_and_s_at_10_Pa": [5700.0, 5200.0, 4800.0], "log10_chance_per_collision": {"rev-vdW-DF2": [-2.7, -3.6, -4.3], "r²SCAN+rVV10": [-2.0, -3.1, -3.8], "optB88-vdW": [-3.8, -4.5, -5.0], "RPBE": [-24.8, -21.9, -19.8], "range": [22.8, 18.8, 16.0], "range_without_RPBE": [1.8, 1.4, 1.2]}}}, "in_rev-vdW-DF2": {"apart": {"cyclo[CH(SiCl3)CHCHCHCH]*": "C to 1 Si (×2)", "Cl*": "Cl to 1 Si and 1 Ti", "cyclo[CH(SiCl2)CHCHCHCH]*": "Si to 1 Si and 1 Ti; C to 1 Si (×2)"}, "along_the_path": {"before": {"eV_against_the_top_on_the_structures_mesh": -0.21, "parting_Si2–Cl3_Å": 2.08, "bonded": "C to 1 Si (×4)"}, "top": {"eV_against_the_top_on_the_structures_mesh": 0.0, "parting_Si2–Cl3_Å": 2.16, "bonded": "Cl to 1 Ti (×2); C to 1 Si (×4)"}, "after": {"eV_against_the_top_on_the_structures_mesh": -0.38, "parting_Si2–Cl3_Å": 2.34, "bonded": "Cl to 1 Ti (×2); Si to 1 Si and 2 Ti; C to 1 Si (×4)"}}, "at_the_top": {"bonds_to_the_slab_Å": {"Cl1–Ti(s)": [2.69], "Cl3–Ti(s)": [2.69], "C7–Si(s)": [1.97], "C9–Si(s)": [1.99], "C11–Si(s)": [1.99], "C13–Si(s)": [1.97]}, "own_bonds_Å": {"Cl1–Si2": 2.16, "Si2–Cl3": 2.16, "Si2–Cl4": 2.07, "Si2–C5": 1.88, "C5–C7": 1.54, "C7–C9": 1.56, "C9–C11": 1.57, "C5–C13": 1.54, "C11–C13": 1.56}, "bader_charge_e": -2.51, "bader_charges_e": {"Cl1": -0.75, "Si2": 2.52, "Cl3": -0.75, "Cl4": -0.72, "C5": -0.66, "C7": -0.56, "C9": -0.56, "C11": -0.56, "C13": -0.56}, "work_function_eV": {"clean": 4.95, "with_it": 4.45}, "d_band_centre_of_the_bonded_atoms_when_clean_eV": 1.01, "largest_move_of_a_slab_atom_Å": 0.25, "wavenumbers_cm-1": "94i 58 97 104 129 137 143 206 216 241 293 354 364 406 421 463 465 520 566 638 690 752 835 919 929 948 1007 1017 1051 1056 1081 1139 1158 1187 1203 1223 1228 2816 2888 2908 2956 2957", "structure_Å": "Cl1 0.00 0.00 1.74; Si2 1.21 -1.73 2.20; Cl3 3.09 -2.68 1.74; Cl4 1.62 -1.25 4.17; C5 -0.02 -3.14 2.07; H6 -0.20 -3.35 3.16; C7 -1.40 -2.87 1.45; H8 -1.99 -2.16 2.06; C9 -2.05 -4.28 1.46; H10 -2.61 -4.40 2.40; C11 -0.86 -5.31 1.46; H12 -0.90 -5.89 2.40; C13 0.45 -4.47 1.45; H14 1.23 -4.95 2.06; Ti(s) 0.36 0.02 -0.92; Ti(s) 3.06 -2.32 -0.92; Si(s) -1.44 -2.13 -0.37; Si(s) -3.44 -4.66 0.08; Si(s) -1.04 -6.74 0.08; Si(s) 1.18 -4.40 -0.37"}}, "notes": ["cyclo[CH(SiCl3)CHCHCHCH]* is taken as it lands from the gas, with no full bond from its Si to the slab. A form with one may be much lower, and may be the one in which it lands on another face.", "In RPBE the reactant lies above the free molecule at this structure, so that method's rates here mean little."], "run_times": ["a search for a fragment's poses with the learned potential PET-MAD (104 atoms): 733 s on 16 vCPUs (AMD EPYC).", "a search for a step's saddles with the learned potential PET-MAD, 2 runs (104 atoms): 1,173 to 1,556 s each on 16 vCPUs (Intel Xeon).", "rev-vdW-DF2 search for a saddle and its ends in our DFT code, with the learned potential PET-MAD choosing the steps, 3 runs (104 atoms): 557 to 1,496 s each on 16 vCPUs (AMD EPYC, Intel Xeon).", "rev-vdW-DF2 relaxation of a slab in our DFT code (90 atoms): 52 s on 16 vCPUs (Intel Xeon).", "rev-vdW-DF2 single point on a slab in our DFT code, with a search for lower electronic states, 3 runs (90 to 104 atoms): 22 to 754 s each on 16 vCPUs (AMD EPYC).", "r²SCAN+rVV10 single point on a slab in our DFT code, with a search for lower electronic states, 2 runs (90 to 104 atoms): 124 to 383 s each on 16 vCPUs (AMD EPYC, Intel Xeon).", "optB88-vdW single point on a slab in our DFT code, with a search for lower electronic states, 2 runs (90 to 104 atoms): 63 to 68 s each on 16 vCPUs (AMD EPYC, Intel Xeon).", "RPBE single point on a slab in our DFT code, with a search for lower electronic states, 2 runs (90 to 104 atoms): 38 to 40 s each on 16 vCPUs (AMD EPYC).", "searches for saddles and their ends with a learned potential, and not DFT (104 atoms): 23 s on one shared H100.", "rev-vdW-DF2 force constants of an adsorbate by finite differences in our DFT code, 3 runs (104 atoms): 704 to 1,050 s each on 16 vCPUs (Intel Xeon)."]}